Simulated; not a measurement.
{"formula": "Tl3AgBe2F8", "space_group": "P-3m1", "property": "electric field gradients and quadrupole couplings", "method": {"name": "r²SCAN", "program": "dft", "known_error": "In our tests on 74 crystals, 83 quadrupole couplings of various elements lay typically 10% from the measured ones, and within 25% four times in five, though small ones can be far off."}, "notes": ["The gradients are for atoms at rest. Vzz is the tensor's principal value of largest size. A coupling is the size of eQVzz/h, for the isotope's tabulated quadrupole moment Q (Stone, IAEA, INDC(NDS)-0833, 2021). A site's number counts its element's sites in the structure's order.", "Spin–orbit coupling is left out, which can move the gradients at and beside Tl. In our tests it moved some heavy elements' by next to nothing, and Bi's in Bi₂Se₃ by over half.", "We haven't compared a gradient at Tl1 and Tl2 with measurement, so the known error doesn't cover it.", "The remaining notes are on the crystal's structure and ground state.", "r²SCAN puts Cu's and Ag's filled d levels too high, so such a compound's gap is typically 1 to 2 eV too narrow, and can close.", "With spin–orbit coupling a gap in r²SCAN is usually too narrow, so it needn't be nearer the real one than the gap without."], "values": {"sites": {"Tl1": {"Vzz_1e21_V_per_m2": -6.01, "asymmetry": 0.0}, "Tl2": {"Vzz_1e21_V_per_m2": -3.58, "asymmetry": 0.0}, "Ag": {"Vzz_1e21_V_per_m2": -3.77, "asymmetry": 0.0}, "Be": {"Vzz_1e21_V_per_m2": -0.166, "asymmetry": 0.0, "Vzz_axis": "along c (towards a neighbouring F)", "isotope": "9Be", "quadrupole_coupling_size_MHz": 0.212, "highest_NQR_line_MHz": 0.106}, "F1": {"Vzz_1e21_V_per_m2": 6.93, "asymmetry": 0.0}, "F2": {"Vzz_1e21_V_per_m2": 6.2, "asymmetry": 0.12}}}, "structure": {"cell": {"a": 5.746, "c": 7.573}, "sites": [["Tl", "1a", 0, 0, 0], ["Tl", "2d", "1/3", "2/3", 0.3264], ["Ag", "1b", 0, 0, 0.5], ["Be", "2d", "1/3", "2/3", 0.789], ["F", "2d", "1/3", "2/3", 0.9904], ["F", "6i", 0.1864, 0.8136, 0.7143]], "relaxed_in": "r²SCAN", "starting_structure": "a guess, made by putting other elements into another crystal's structure, and relaxing or resizing it with learned potentials"}, "ground_state": {"method": "r²SCAN", "program": "dft", "energy_above_hull_meV_per_atom": 2, "magnetic_order": "none"}, "run_times": {"this_property": ["r²SCAN single point with electric field gradients (14 atoms, 240 k-points): 24 s on 4 vCPUs (Intel Xeon)."]}}